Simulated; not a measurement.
{"formula": "SnGe7", "space_group": "P-43m", "property": "dilute substitutional solute", "of": {"solute": "Sr"}, "method": {"name": "r²SCAN supercell, relaxed in a fixed cell and corrected for its strain", "program": "dft", "known_error": "In pure non-magnetic metals, plain r²SCAN missed 22 measured heats of solution by 0.13 eV on average and up to 0.5, 32 changes of volume by 0.6 Å³ and up to 3.8, with transition metals' the worst, and 18 bindings with a vacancy by 0.07 eV and up to 0.2, and all three heats at saturation were 0.3 to 0.7 eV too high; no compound was checked."}, "notes": ["One atom of Sr took the place of one of Ge or Sn in a supercell of 48 atoms that repeats every 10.0 Å, and the atoms were relaxed in the fixed cell. Each of three unlike sites was calculated.", "No site between the atoms was calculated. Each relaxation kept its starting symmetry, so a lower form with less would have been missed. Zero-point motion and the entropy of vibrations are left out.", "An element's sites are numbered in the order in which the structure lists them.", "The values leave out spin–orbit coupling.", "The remaining notes are on the crystal's structure and ground state.", "r²SCAN puts grey tin, the reference for Sn, about 0.1 eV per atom too far below white tin, the metal (against the real difference in Mehl et al., arXiv:2010.07168). So a metal's formation energy can be about 0.1 eV too high for each Sn atom, as our fit to measured intermetallics also finds, with a wide scatter. That changes its energy above the hull only where elemental Sn is a competing phase."], "caution": "Some of these results are doubtful; see the notes after them.", "structure": {"cell": {"a": 5.795}, "sites": [["Sn", "1a", 0, 0, 0], ["Ge", "3c", 0, 0.5, 0.5], ["Ge", "4e", 0.2584, 0.2584, 0.2584]], "relaxed_in": "r²SCAN", "starting_structure": "an ordered model of a disordered alloy, made by putting other elements into a structure from the Materials Project or the Crystallography Open Database and relaxing it with the learned potential PET-OMat"}, "values": {"replaces": "Ge", "site": ["Ge", "4e", 0.2584, 0.2584, 0.2584], "heat_of_solution_from_its_element_eV": 1.3, "chemical_potential_of_the_replaced_atom_for_that_heat_from_its_element_eV": 0.0, "heat_of_solution_at_saturation_eV": 3.11, "change_of_volume_Å3_per_solute_atom": 15.3}, "ground_state": {"method": "r²SCAN", "program": "dft", "energy_above_hull_meV_per_atom": 35, "magnetic_order": "none"}, "notes_on_the_results": {"notes": ["Its heat of solution on Ge2 is 1.30 eV, counted from fcc Sr (space group Fm-3m, ferromagnetic in r²SCAN, unlike the real metal; the moments lower it by about 8 meV per atom). That is for the growth of the host that favours the solute most, with a chemical potential, counted from the element at 0 K, of 0.00 eV for Ge, in equilibrium with elemental Sn. It would be 1.51 eV on Ge1 and 1.80 eV on Sn, in the growth that favours each. At saturation the heat on Ge2 is 3.11 eV, with chemical potentials, counted from the elements at 0 K, of −1.81 eV for Sr and 0.00 eV for Ge, in equilibrium with elemental Ge and solid SrSn₂ (structure by analogy). That heat depends on how stable solid SrSn₂ really is, for which only a predicted structure was used. The higher that is, the less dissolves. The host lies 35 meV per atom above its competing phases, which set the chemical potentials. Its own atoms' are on average that much higher, and one element's may be several times that, which would shift the heats.", "Relaxing moves the nearest atoms: 3 Ge by 0.20 Å outwards on average; 1 Sn by 0.74 Å inwards. By the cell's stress and the host's bulk modulus, each atom of Sr would swell the crystal by 15.3 Å³, or 63% of a mean atom's volume. For the fixed cell's strain, 0.03 eV has been taken off its energy there. For so large a misfit, larger cells changed the heats by up to 0.2 eV in our tests. No moment was put on the solute.", "Only the neutral solute was calculated. The host's bands only touch or overlap slightly, so the real crystal may have a gap, and a charged solute may then cost less.", "The remaining notes are on the crystal's structure and ground state.", "The ground state's bands, in r²SCAN, touch or overlap only slightly, and that functional can close a real gap."]}, "run_times": {"this_property": ["Choice of a supercell: 3 s on 16 vCPUs (AMD EPYC).", "r²SCAN single point, 3 runs (8 atoms, 864 k-points): 65 to 88 s each on 4 vCPUs (AMD EPYC), summing to 3.7 min.", "r²SCAN single point, 3 runs (48 atoms, 144 k-points): 3.1 to 7.4 min each on 16 vCPUs (AMD EPYC), summing to 17 min.", "r²SCAN relaxation in a fixed cell, 6 runs (48 atoms, 18 k-points): from 56 s (4 steps) to 3.4 min (14 steps) on 16 vCPUs (AMD EPYC), summing to 12 min.", "Together these used 7.9 vCPU-hours.", "Its runs, timed or not, include those on the perfect crystal, but not any shared ones behind its elements' energies and its competing phases."]}}